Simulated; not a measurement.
{"formula": "Yb(OH)2Cl", "space_group": "P2_1/m", "property": "effective masses", "method": {"name": "r²SCAN+rVV10 without spin–orbit coupling or phonons, as the bare bands' conductivity masses, averaged over each edge's carriers at 300 K", "program": "The DFT code and BoltzTraP2 26.3.1", "known_error": "We have no test on magnets or on bands as narrow as its electrons', whose masses depend strongly on the functional, and whose real carriers often hop as small polarons."}, "notes": ["The layers lie in the ab plane.", "A carrier's mass is the harmonic mean over directions.", "The distance to the next band is the least at one k-point, among the states within 0.1 eV of the edge.", "Spin–orbit coupling on its heavy atoms can change the masses markedly.", "The moments are held in their order, which a real crystal may have lost at 300 K. Another order, even of nearly the same energy, can halve or double a heavy mass.", "Values are capped at 50 mₑ. A heavier mass is only rough, and the interpolation's noise can make it far too light.", "Coordinates of k are in the reciprocal axes of the conventional cell.", "The remaining notes are on the crystal's structure and ground state.", "r²SCAN binds trivalent Yb too weakly, by about 0.6 eV for each Yb atom beyond its usual error, and divalent YbCl₂ by 0.4, in our tests against measurement. It also puts Yb's filled 4f levels too high, which narrows the gap of a compound of divalent Yb or closes it.", "Beside the open 4f shell of trivalent Ce, Eu or Yb, the gap in r²SCAN+rVV10 usually opens at the 4f levels, and was 4 to 8 times too narrow in our tests on five oxides.", "r²SCAN+rVV10 can choose the wrong magnetic order, or give one to a crystal that really has none."], "caution": "Some of these results are doubtful; see the notes after them.", "values": {"electron_mass_mₑ": "over 50", "electron_masses_by_direction_mₑ": {"along b": "over 50", "at 17° from a": "over 50", "at 17° from the normal to the ab plane": "over 50"}, "electron_mass_within_layers_mₑ": "over 50", "electron_density_of_states_mass_mₑ": 30, "effective_density_of_conduction_states_at_300_K_per_cm3": 4.1e+21, "conduction_bottom_at": "zone-boundary point k = (0.5, 0.5, −0.5)", "distance_to_the_next_conduction_band_of_its_spin_eV": 4.71, "hole_mass_mₑ": 2.1, "hole_masses_by_direction_mₑ": {"at 9° from a": 1.0, "at 9° from the normal to the ab plane": 4.4, "along b": 4.9}, "hole_mass_within_layers_mₑ": 1.7, "hole_density_of_states_mass_mₑ": 3.0, "effective_density_of_valence_states_at_300_K_per_cm3": 1.3e+20, "valence_top_at": "Γ", "distance_to_the_next_valence_band_of_its_spin_eV": 0.06}, "structure": {"cell": {"a": 6.097, "b": 3.532, "c": 6.545, "beta": 105.83}, "sites": [["Yb", "2e", 0.2162, 0.25, 0.3903], ["O", "2e", 0.0492, 0.25, 0.6628], ["O", "2e", 0.6062, 0.25, 0.4104], ["H", "2e", 0.1424, 0.25, 0.8087], ["H", "2e", 0.6257, 0.25, 0.2683], ["Cl", "2e", 0.7269, 0.25, 0.925]], "relaxed_in": "r²SCAN+rVV10", "starting_structure": "a measured one from the Crystallography Open Database"}, "ground_state": {"method": "r²SCAN+rVV10", "program": "dft", "energy_above_hull_meV_per_atom": 0, "magnetic_order": "antiferromagnetic"}, "notes_on_the_results": {"notes": ["Electrons, whose edge lies at the zone-boundary point k = (0.5, 0.5, −0.5): 89 mₑ along b, 160 at 17° from a and 310 at 17° from the normal to the ab plane, with a harmonic mean of 140. Within the layers the mass runs from 89 mₑ along b to 170 along a, with a harmonic mean of 120. Their density-of-states mass, with all bands and valleys, is 30.1 mₑ. At the edge's own wavevector, the next band of its spin lies 6.20 eV higher. Among the states within 0.1 eV of the edge, that vertical distance falls to about 4.71 eV.", "The gap of these bands, 0.71 eV, is well under HSE06's, 4.02, so their edges may be other states than the real ones, or have other shapes."]}, "run_times": {"this_property": ["r²SCAN+rVV10 single point with band energies, 5 runs (12 atoms, 280 k-points, spin-polarised): from 55 s (bands at 113 k-points) to 82 s (bands at 320 k-points) on 16 vCPUs (AMD EPYC), summing to 5.8 min.", "BoltzTraP2, band interpolation and Boltzmann transport (12 atoms, 12 bands, 633 irreducible k-points): 12 s on 4 vCPUs (AMD EPYC).", "Together these used 94 vCPU-minutes."]}}